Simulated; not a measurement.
{"formula": "CoZrBr6", "space_group": "C2/c", "property": "magnetic ground state among collinear orders", "method": {"name": "r²SCAN+U+rVV10 (U = 2.3 eV on Co)", "program": "dft", "known_error": "On oxides and halides with a U in our tests, it told rightly whether a magnet has a net moment or is an antiferromagnet in 158 of 184, missed measured ordered moments by 0.3 μB on average, and gave an order to 10 of 11 that really have none. Its competing phases and elements may have used any of our builds. Put on one zero, their energies agreed within 0.13 meV per atom in nine of ten, but about one magnetic run in fifty ended in another state."}, "notes": ["The moments are spins alone, and a site's is that within a sphere whose radius is about 0.4 of its atom's shortest bond.", "A label such as Br2 counts that element's sites, in the structure's order.", "The crystal's structure is within 0.1 Å of space group P-31c.", "In our tests on five chlorides and bromides, the gap in r²SCAN with a U was up to 1.5 eV too narrow.", "With a U, an order of the d orbitals can distort a crystal far more than it really does."], "caution": "Some of these results are doubtful; see the notes after them.", "structure": {"cell": {"a": 6.543, "b": 11.38, "c": 12.472, "beta": 90.32}, "sites": [["Co", "4e", 0, 0.0014, 0.25], ["Zr", "4e", 0, 0.3335, 0.25], ["Br", "8f", 0.1494, 0.1659, 0.3725], ["Br", "8f", 0.1716, 0.1582, 0.8705], ["Br", "8f", 0.1775, 0.4938, 0.3713]], "relaxed_in": "r²SCAN+U+rVV10 (U = 2.3 eV on Co)", "starting_structure": "a calculated one, made by putting other elements into a structure from the Materials Project or the Crystallography Open Database and relaxing it with the learned potential PET-OMat"}, "values": {"magnetic_order": "antiferromagnetic", "kind_of_order_is_decided_in_this_method": true, "net_moment_μB_per_formula_unit": 0.0, "site_moments_μB": {"Co": [2.66, -2.66], "Br2": [0.04, -0.04], "Br3": [0.04, -0.04], "Br1": [0.04, -0.04]}, "list_of_orders": [{"order": "the ground state's order (spins opposed in all of the Co–Co pairs at 6.24 Å, none at 6.54 Å and none at 6.56 Å)", "energy_meV_per_magnetic_atom": -1.0}, {"order": "spins opposed in none of the Co–Co pairs at 6.24 Å, all at 6.54 Å and half at 6.56 Å", "energy_meV_per_magnetic_atom": -0.9}, {"order": "spins opposed in half of the Co–Co pairs at 6.24 Å, all at 6.54 Å and half at 6.56 Å", "energy_meV_per_magnetic_atom": -0.8}, {"order": "spins opposed in none of the Co–Co pairs at 6.24 Å, none at 6.54 Å and all at 6.56 Å", "energy_meV_per_magnetic_atom": -0.8}, {"order": "parallel spins", "energy_meV_per_magnetic_atom": 0}]}, "ground_state": {"method": "r²SCAN+U+rVV10", "program": "dft", "energy_above_hull_meV_per_atom": 3}, "notes_on_the_results": {"notes": ["By their coarse meshes of k-points, the list's energies can be several meV off.", "The crystal's relaxation began in space group P-31c with 16 atoms in the primitive cell, and didn't keep that symmetry.", "Spins are opposed in all of the Co–Co pairs at 6.24 Å and in none at 6.54 Å. The spins form alternating (001) layers, 6.2 Å apart. With its spins parallel, the net moment is 3.00 μB per formula unit, which counts the spin outside the spheres too.", "This is the lowest state found from 15 collinear starts. The list's distances and energies, per Co, are from rougher runs with fewer k-points, on the structure relaxed from parallel spins. With the full k-points, and relaxed only where that promised a gain, this state lies 1.0 meV per Co below parallel spins. Relaxing this order promised next to no gain, so its structure is the one to which the parallel start relaxed. The list leaves out further states, from −0.7 up.", "The electrons with a U may settle in several states, and this is the lowest that a search found in this cell. The orbitals with a U have less symmetry than the starting structure, and the atoms were free to follow. A run that starts from free atoms' orbitals, with high parallel spins, ends instead in a metal. That lies 114 meV per atom above the lowest state that a search of the orbitals finds, with both on a starting guess that a learned potential had relaxed and DFT hadn't."]}}